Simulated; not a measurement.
{"formula": "Hf3TiRh2", "space_group": "P4mm", "property": "orbital make-up of the electronic states", "method": {"name": "r²SCAN, with Löwdin's projections of the states", "program": "our DFT code", "known_error": "In our tests on 61 crystals, our DFT code and VASP agreed within 0.05 eV on a centre and 1 point on a share nine times in ten, but another choice of orbitals often changes a share by 10 to 60% of itself, and typically moves a centre by 0.1 eV, or by 0.3 for an early metal's d and 0.7 for a metal's p."}, "notes": ["Our DFT code projects the states on free atoms' orbitals, made orthogonal by Löwdin's method, and our own script averages over energy, so counts and shares are approximate.", "A shell's centre is the mean energy of the middle 80% of its filled states, over all its element's atoms, and its marks are the means around their 10% and 90% points. Its count includes its share of the bonds, so a formally empty shell has one too.", "Energies are from the Fermi level, and states are counted down to −12 eV, or −17 for Hf 5d and Ti 3d. A shell may have gaps between its marks, so its centre is a mean and needn't be a level. Weight in a distant band can pull a mark far out, and the centre too.", "Densities of states are of both spins, and are converged to about 5%, except beside narrow peaks and in dips. Those at the Fermi level are averaged over about 0.1 eV, so beside a steep edge they take in its tail.", "The rest of the states lies in shells that aren't named, such as most elements' outer s, or in no orbital, as between the atoms. Most metals' empty p shells aren't projected on, so their neighbours' counts and shares take in part of that weight.", "These states are calculated without spin–orbit coupling, which would split Hf 5d."], "structure": {"cell": {"a": 3.195, "c": 10.43}, "sites": [["Hf", "1a", 0, 0, 0], ["Hf", "1a", 0, 0, 0.3207], ["Hf", "1b", 0.5, 0.5, 0.5159], ["Ti", "1b", 0.5, 0.5, 0.8227], ["Rh", "1a", 0, 0, 0.6784], ["Rh", "1b", 0.5, 0.5, 0.1582]], "relaxed_in": "r²SCAN", "starting_structure": "a calculated one from the Open Quantum Materials Database"}, "values": {"filled_shells": {"Hf 5d": {"electrons_per_atom": 3.0, "centre_eV": -2.02, "lower_mark_eV": -4.3, "upper_mark_eV": -0.4}, "Ti 3d": {"electrons_per_atom": 2.8, "centre_eV": -1.58, "lower_mark_eV": -3.9, "upper_mark_eV": -0.3}, "Rh 4d": {"electrons_per_atom": 8.3, "centre_eV": -3.24, "lower_mark_eV": -4.4, "upper_mark_eV": -1.6}}, "states_at_the_fermi_level_per_eV_per_atom": 0.64, "mean_states_per_eV_per_atom_in_ranges_from_the_fermi_level": {"−1.5 to 0 eV": 0.92, "−0.3 to 0 eV": 0.62, "0 to 0.3 eV": 0.69, "0 to 1.5 eV": 0.93}, "shares_at_the_fermi_level_percent": {"Hf 5d": 39, "Rh 4d": 29, "Ti 3d": 17, "the rest": 15}, "states_at_the_fermi_level_per_eV_per_atom_of_its_element": {"Hf 5d": 0.49, "Ti 3d": 0.67, "Rh 4d": 0.55}}, "ground_state": {"method": "r²SCAN", "program": "our DFT code", "energy_above_hull_meV_per_atom": 19, "magnetic_order": "none"}, "notes_on_the_results": {"notes": ["Within 1.5 eV of the Fermi level the density of states, per eV and atom and averaged over about 0.1 eV, is highest (2.19) at −0.70 eV. It stays above half of that from −0.88 to −0.48 eV. Within 1.5 eV of the Fermi level it is lowest (0.45) at the lower end of that range."]}, "run_times": {"this_property": ["Our DFT code, r²SCAN single point with density of states (6 atoms, 484 k-points, 3,087-point k-mesh for the density of states): 91 s on 4 vCPUs (AMD EPYC)."]}}